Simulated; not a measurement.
{"formula": "BaSr3F8", "space_group": "Pm-3m", "property": "point defect", "of": {"defect": "F vacancy"}, "method": {"name": "r²SCAN supercell at one k-point, searched from several starting structures in PBEsol, corrected for its size, and set against HSE06's band edges", "program": "VASP 6.6.1, with our DFT code for the band edges and the permittivity, and pydefect 0.10.1 for the correction", "known_error": "Seven anion vacancies' levels were 0.6 eV from measured ones on average; formation energies were 0.5 eV off for Schottky and Frenkel pairs, nearly all in halides, and a like calculation of neutral oxygen vacancies was 0.8 eV off."}, "notes": ["Charges from +1 to −1 were calculated, in a supercell of 48 atoms whose images lie 10.2 Å apart. There, at one mean-value k-point, away from Γ, VASP relaxed six defect structures with PBEsol, and then, with r²SCAN, the best at each charge that the defect held. A relaxation stops, often at its first step in the second functional, once it is predicted to gain under 4 meV more in the first or 8 meV in the second, and that gain is counted. One that runs out of steps may have up to 50 meV left. The size correction (after Kumagai and Oba) uses a static permittivity of 7.0.", "The remaining notes are on the crystal's structure and ground state.", "The gap of a halide in r²SCAN is typically 25 to 35% too narrow, by our tests."], "caution": "Some of these results are doubtful; see the notes after them.", "structure": {"cell": {"a": 5.894}, "sites": [["Ba", "1a", 0, 0, 0], ["Sr", "3c", 0, 0.5, 0.5], ["F", "8g", 0.2574, 0.2574, 0.2574]], "relaxed_in": "r²SCAN", "starting_structure": "a calculated one from the Alexandria database"}, "values": {"host_band_gap_eV": 8.62, "stable_charges": [1, 0, -1], "transition_levels": [{"charges": "+1/0", "above_valence_band_eV": 6.88, "below_conduction_band_eV": 1.74}, {"charges": "0/-1", "above_valence_band_eV": 8.25, "below_conduction_band_eV": 0.38}], "formation_energy_with_fermi_level_at_valence_band_top_eV": {"+1": -6.31, "0": 0.57, "-1": 8.81}, "formation_energy_with_fermi_level_in_mid_gap_eV": -2.0, "growth_for_these_energies": {"favours_the_defect": "most", "chemical_potentials_from_elements_at_0_K_eV": {"F": -6.28}, "in_equilibrium_with": ["the phases into which the crystal would decompose, in its place", "elemental Ba", "solid BaF₂ from the Materials Project"]}, "opposite_growth": {"chemical_potentials_from_elements_at_0_K_eV": {"F": -1.09}, "in_equilibrium_with": ["the phases into which the crystal would decompose, in its place", "F₂ gas at 1000 K and 1 bar"], "adds_to_formation_energy_eV": 5.19}, "unpaired_electrons": {"+1": 0, "0": 1, "-1": 0}, "capture_of_a_carrier": {"charge_before": 0, "captures": "hole", "zero_phonon_line_eV": 6.88, "relaxation_energy_eV": 1.53, "mean_phonon_energy_meV": 30, "huang_rhys_factor": 50.4, "classical_barrier_to_nonradiative_capture_eV": 4.66, "emission_peak_if_radiative_eV": 5.35, "emission_width_at_300_K_eV": 0.7}}, "ground_state": {"method": "r²SCAN", "program": "our DFT code", "energy_above_hull_meV_per_atom": 14, "magnetic_order": "none"}, "notes_on_the_results": {"notes": ["Aligned by the mean electrostatic potential, HSE06's valence-band top lies 1.02 eV below r²SCAN's, and its conduction-band bottom 0.39 eV above r²SCAN's, whose gap is 7.22 eV with the supercell's settings. Unless it is said below, a deep level stays put while those edges move, so its depth changes by that edge's shift.", "At a charge of +1, its 3 nearest Sr (at first 2.53 Å away) move about 0.2 Å outwards, its nearest Ba (at first 2.63 Å away) moves about 0.1 Å outwards, and its 6 nearest F (at first 2.86 to 3.03 Å away) move about 0.2 Å inwards. At a charge of 0, with one unpaired electron and 75% of the atoms' spin on one Ba and three Sr, its 3 nearest Sr (at first 2.53 Å away) move about 0.05 Å outwards, its nearest Ba (at first 2.63 Å away) moves about 0.05 Å inwards, and its 6 nearest F (at first 2.86 to 3.03 Å away) move by under 0.05 Å on average. At a charge of −1, its 3 nearest Sr (at first 2.53 Å away) move about 0.05 Å inwards, its nearest Ba (at first 2.63 Å away) moves about 0.1 Å inwards, and its 6 nearest F (at first 2.86 to 3.03 Å away) move about 0.1 Å outwards.", "These energies put the crystal 14 meV per atom above its competing phases of other formulas, which is within the functional's error, so it is taken as level with them, which narrows the chemical potentials' range or fixes them.", "At a charge of 0 the defect can capture a hole from the valence-band top, which frees 6.88 eV. The atoms then move, by 4.2 amu^½ Å in mass-weighted distance, and give 1.53 eV to phonons, so the emission peaks at 5.35 eV. Of that relaxation, 0.66 eV is the correction for the cell's size, mostly for the ions' polarisation beyond it. The motion and its forces are only those within the cell. By the forces that set off that motion, the phonons' mean energy is 30 meV, and so the Huang–Rhys factor is 50. That makes the band 0.51 eV wide at half its height in the cold, and 0.70 eV at 300 K. The two states' parabolas cross 4.7 eV up, which is the classical barrier to capture without light. Any error in HSE06's gap passes into these energies. Stiff modes rule the phonons' mean energy, so the Huang–Rhys factor is a lower bound. The hole is taken from its band's edge, though by this method it first traps itself in this crystal, by 1.59 eV, which would lower the zero-phonon line by as much. In our tests in GaN, this method's emission peaks were 0.15 to 0.9 eV too low.", "F₂ is taken as no richer than at 1000 K and 1 bar, and all else is at 0 K. With the Fermi level less than 6.31 eV above the valence-band top its energy is below zero, so it would form until it had pushed the Fermi level back.", "The level (0/−1) lies inside r²SCAN's own conduction band, and would leave the gap if it moved with that edge to HSE06's. HSE06 often makes so wide a gap too narrow, by a few tenths of an eV or, in the widest, by over 2 eV, so levels may lie further from one edge or both than is given, and one just inside the true gap may be missed. The edges' error also passes into the formation energies of charged states, and of those with a shallow or localised carrier."]}, "run_times": {"this_property": ["Our DFT code, r²SCAN single point (12 atoms, 54 k-points): 6 s on 4 vCPUs (AMD EPYC).", "Our DFT code, HSE06 single point (12 atoms, 32 k-points): 12 s on 16 vCPUs (AMD EPYC).", "Our DFT code, r²SCAN single point with band energies (12 atoms, 5×5×5 k-mesh, bands at 4 k-points): 7 s on 4 vCPUs (AMD EPYC).", "Our DFT code, r²SCAN DFPT Γ-point phonons, permittivity and Born charges with their ground state (12 atoms, 54 k-points, further k-points of its own for the field's response): 15 s on 16 vCPUs (AMD EPYC).", "pydefect, finite-size charge corrections, 7 runs: 2 to 4 s each on 4 vCPUs (AMD EPYC), summing to 16 s.", "Its runs, timed or not, include those on the perfect crystal, and any on an element, but not those behind its hull of competing phases."]}}